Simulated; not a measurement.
{"series": "dissociative adsorption, as the site changes (reaction: AsH₃(g) → AsH₂* + H*; crystal: InP; face: (110); cover of the other sites: none)", "what_changes": "the site", "about": "These values are gathered from the members' own records, and the series may have further members that aren't given here. A pair of members is compared in the methods that have both. The methods disagree on it if two put it in opposite orders, each by more than any stated margin, and it's otherwise too close to tell if one is within that margin. Signs are counted likewise. A percentage is null where the mean size is within the margin. Agreement between methods doesn't show that they're right.", "quantities": [{"quantity": "the barrier from the lowest earlier minimum on the surface to the saddle, in eV", "methods_and_checks": ["Plane-wave PAW DFT on slabs in VASP 6.6.1, with no zero-point terms. A learned potential proposed the structures, r²SCAN+rVV10 converged them, and any other method is a single point on those. This sort of step missed our check against measurements. Against 3 measured activation energies of hydrides' and HCl's sticking on Si(001) and Ge(001), with zero-point terms added and the lowest of our mechanisms for each, r²SCAN+rVV10 was off by 0.33 eV on average (98% of their mean size), and too low in each. On the same structures the error was 0.26 eV (77%) in HSE06-D3(BJ), 0.21 eV (62%) in rev-vdW-DF2, 0.19 eV (57%) in RPBE. An apparent activation energy of sticking is only a rough measure of the saddle's energy from the gas. These checks, and any counts of repeated searches, are from calculations in our DFT code, another code. On our DFT code's structures for 81 cases, VASP's barriers and energies differed from that code's by a mean 0.016 eV in r²SCAN+rVV10 (1.4% of their mean size), by 0.009 eV or less in HSE06-D3(BJ) and RPBE (under 1%), and by 0.031 eV in rev-vdW-DF2 (3%). In the 38 quickest of 64 cases that were repeated whole, r²SCAN+rVV10's values differed by a median 0.013 eV (1%). But three of those searches ended with another path or site, and had values up to fourfold, or 1.5 eV, apart. RPBE has no dispersion term, so can put a state that dispersion binds, as it does a large adsorbed molecule, far too high. The methods' agreement is therefore also counted without it."], "members": [{"member": "at two bonded surface atoms (bare In and bare P)", "r²SCAN+rVV10": 1.05, "HSE06-D3(BJ)": 1.12, "rev-vdW-DF2": 1.02, "RPBE": 1.04}, {"member": "at two top atoms that face each other across a trough (bare In and bare P)", "r²SCAN+rVV10": 0.29, "HSE06-D3(BJ)": 0.32, "rev-vdW-DF2": 0.27, "RPBE": 0.33}], "agreement": {"margin": 0.03, "all methods but RPBE": {"on_each_member's_sign": {"agree": 2, "disagree": 0}, "on_each_pair's_order": {"agree": 1, "disagree": 0}}, "all methods": {"on_each_member's_sign": {"agree": 2, "disagree": 0}, "on_each_pair's_order": {"agree": 1, "disagree": 0}}, "HSE06-D3(BJ) against r²SCAN+rVV10": {"on_each_member's_sign": {"agree": 2, "disagree": 0}, "on_each_pair's_order": {"agree": 1, "disagree": 0}, "mean_difference": 0.05, "mean_absolute_difference_as_percent_of_the_mean_size": 7.5, "mean_absolute_difference_in_changes_between_members_as_percent_of_their_mean_size": 5.3}, "rev-vdW-DF2 against r²SCAN+rVV10": {"on_each_member's_sign": {"agree": 2, "disagree": 0}, "on_each_pair's_order": {"agree": 1, "disagree": 0}, "mean_difference": -0.025, "mean_absolute_difference_as_percent_of_the_mean_size": 3.7, "mean_absolute_difference_in_changes_between_members_as_percent_of_their_mean_size": 1.3}, "RPBE against r²SCAN+rVV10": {"on_each_member's_sign": {"agree": 2, "disagree": 0}, "on_each_pair's_order": {"agree": 1, "disagree": 0}, "mean_difference": 0.015, "mean_absolute_difference_as_percent_of_the_mean_size": 3.7, "mean_absolute_difference_in_changes_between_members_as_percent_of_their_mean_size": 6.6}}}, {"quantity": "the largest rise on the whole way from the reactants to the products, any desorption included, in eV", "methods_and_checks": ["Plane-wave PAW DFT on slabs in VASP 6.6.1, with no zero-point terms. A learned potential proposed the structures, r²SCAN+rVV10 converged them, and any other method is a single point on those. This sort of step missed our check against measurements. Against 3 measured activation energies of hydrides' and HCl's sticking on Si(001) and Ge(001), with zero-point terms added and the lowest of our mechanisms for each, r²SCAN+rVV10 was off by 0.33 eV on average (98% of their mean size), and too low in each. On the same structures the error was 0.26 eV (77%) in HSE06-D3(BJ), 0.21 eV (62%) in rev-vdW-DF2, 0.19 eV (57%) in RPBE. An apparent activation energy of sticking is only a rough measure of the saddle's energy from the gas. These checks, and any counts of repeated searches, are from calculations in our DFT code, another code. On our DFT code's structures for 81 cases, VASP's barriers and energies differed from that code's by a mean 0.016 eV in r²SCAN+rVV10 (1.4% of their mean size), by 0.009 eV or less in HSE06-D3(BJ) and RPBE (under 1%), and by 0.031 eV in rev-vdW-DF2 (3%). In the 38 quickest of 64 cases that were repeated whole, r²SCAN+rVV10's values differed by a median 0.013 eV (1%). But three of those searches ended with another path or site, and had values up to fourfold, or 1.5 eV, apart. RPBE has no dispersion term, so can put a state that dispersion binds, as it does a large adsorbed molecule, far too high. The methods' agreement is therefore also counted without it."], "members": [{"member": "at two bonded surface atoms (bare In and bare P)", "r²SCAN+rVV10": 1.05, "HSE06-D3(BJ)": 1.12, "rev-vdW-DF2": 1.02, "RPBE": 1.04}, {"member": "at two top atoms that face each other across a trough (bare In and bare P)", "r²SCAN+rVV10": 0.29, "HSE06-D3(BJ)": 0.32, "rev-vdW-DF2": 0.27, "RPBE": 0.33}], "agreement": {"margin": 0.03, "all methods but RPBE": {"on_each_member's_sign": {"agree": 2, "disagree": 0}, "on_each_pair's_order": {"agree": 1, "disagree": 0}}, "all methods": {"on_each_member's_sign": {"agree": 2, "disagree": 0}, "on_each_pair's_order": {"agree": 1, "disagree": 0}}, "HSE06-D3(BJ) against r²SCAN+rVV10": {"on_each_member's_sign": {"agree": 2, "disagree": 0}, "on_each_pair's_order": {"agree": 1, "disagree": 0}, "mean_difference": 0.05, "mean_absolute_difference_as_percent_of_the_mean_size": 7.5, "mean_absolute_difference_in_changes_between_members_as_percent_of_their_mean_size": 5.3}, "rev-vdW-DF2 against r²SCAN+rVV10": {"on_each_member's_sign": {"agree": 2, "disagree": 0}, "on_each_pair's_order": {"agree": 1, "disagree": 0}, "mean_difference": -0.025, "mean_absolute_difference_as_percent_of_the_mean_size": 3.7, "mean_absolute_difference_in_changes_between_members_as_percent_of_their_mean_size": 1.3}, "RPBE against r²SCAN+rVV10": {"on_each_member's_sign": {"agree": 2, "disagree": 0}, "on_each_pair's_order": {"agree": 1, "disagree": 0}, "mean_difference": 0.015, "mean_absolute_difference_as_percent_of_the_mean_size": 3.7, "mean_absolute_difference_in_changes_between_members_as_percent_of_their_mean_size": 6.6}}}, {"quantity": "the saddle's energy from the gas, in eV", "methods_and_checks": ["Plane-wave PAW DFT on slabs in VASP 6.6.1, with no zero-point terms. A learned potential proposed the structures, r²SCAN+rVV10 converged them, and any other method is a single point on those. This sort of step missed our check against measurements. Against 3 measured activation energies of hydrides' and HCl's sticking on Si(001) and Ge(001), with zero-point terms added and the lowest of our mechanisms for each, r²SCAN+rVV10 was off by 0.33 eV on average (98% of their mean size), and too low in each. On the same structures the error was 0.26 eV (77%) in HSE06-D3(BJ), 0.21 eV (62%) in rev-vdW-DF2, 0.19 eV (57%) in RPBE. An apparent activation energy of sticking is only a rough measure of the saddle's energy from the gas. These checks, and any counts of repeated searches, are from calculations in our DFT code, another code. On our DFT code's structures for 81 cases, VASP's barriers and energies differed from that code's by a mean 0.016 eV in r²SCAN+rVV10 (1.4% of their mean size), by 0.009 eV or less in HSE06-D3(BJ) and RPBE (under 1%), and by 0.031 eV in rev-vdW-DF2 (3%). In the 38 quickest of 64 cases that were repeated whole, r²SCAN+rVV10's values differed by a median 0.013 eV (1%). But three of those searches ended with another path or site, and had values up to fourfold, or 1.5 eV, apart. RPBE has no dispersion term, so can put a state that dispersion binds, as it does a large adsorbed molecule, far too high. The methods' agreement is therefore also counted without it."], "members": [{"member": "at two bonded surface atoms (bare In and bare P)", "r²SCAN+rVV10": 0.41, "HSE06-D3(BJ)": 0.32, "rev-vdW-DF2": 0.49, "RPBE": 0.94}, {"member": "at two top atoms that face each other across a trough (bare In and bare P)", "r²SCAN+rVV10": -0.36, "HSE06-D3(BJ)": -0.48, "rev-vdW-DF2": -0.26, "RPBE": 0.24}], "agreement": {"margin": 0.03, "all methods but RPBE": {"on_each_member's_sign": {"agree": 2, "disagree": 0}, "on_each_pair's_order": {"agree": 1, "disagree": 0}}, "all methods": {"on_each_member's_sign": {"agree": 1, "disagree": 1}, "on_each_pair's_order": {"agree": 1, "disagree": 0}}, "HSE06-D3(BJ) against r²SCAN+rVV10": {"on_each_member's_sign": {"agree": 2, "disagree": 0}, "on_each_pair's_order": {"agree": 1, "disagree": 0}, "mean_difference": -0.105, "mean_absolute_difference_as_percent_of_the_mean_size": 27.3, "mean_absolute_difference_in_changes_between_members_as_percent_of_their_mean_size": 3.9}, "rev-vdW-DF2 against r²SCAN+rVV10": {"on_each_member's_sign": {"agree": 2, "disagree": 0}, "on_each_pair's_order": {"agree": 1, "disagree": 0}, "mean_difference": 0.09, "mean_absolute_difference_as_percent_of_the_mean_size": 23.4, "mean_absolute_difference_in_changes_between_members_as_percent_of_their_mean_size": 2.6}, "RPBE against r²SCAN+rVV10": {"on_each_member's_sign": {"agree": 1, "disagree": 1}, "on_each_pair's_order": {"agree": 1, "disagree": 0}, "mean_difference": 0.565, "mean_absolute_difference_as_percent_of_the_mean_size": 146.8, "mean_absolute_difference_in_changes_between_members_as_percent_of_their_mean_size": 9.1}}}, {"quantity": "the adsorption energy, in eV", "methods_and_checks": ["Plane-wave PAW DFT on slabs in VASP 6.6.1, with no zero-point terms. A learned potential proposed the structures, r²SCAN+rVV10 converged them, and any other method is a single point on those. This sort of step missed our check against measurements. Against 3 measured activation energies of hydrides' and HCl's sticking on Si(001) and Ge(001), with zero-point terms added and the lowest of our mechanisms for each, r²SCAN+rVV10 was off by 0.33 eV on average (98% of their mean size), and too low in each. On the same structures the error was 0.26 eV (77%) in HSE06-D3(BJ), 0.21 eV (62%) in rev-vdW-DF2, 0.19 eV (57%) in RPBE. An apparent activation energy of sticking is only a rough measure of the saddle's energy from the gas. These checks, and any counts of repeated searches, are from calculations in our DFT code, another code. On our DFT code's structures for 81 cases, VASP's barriers and energies differed from that code's by a mean 0.016 eV in r²SCAN+rVV10 (1.4% of their mean size), by 0.009 eV or less in HSE06-D3(BJ) and RPBE (under 1%), and by 0.031 eV in rev-vdW-DF2 (3%). In the 38 quickest of 64 cases that were repeated whole, r²SCAN+rVV10's values differed by a median 0.013 eV (1%). But three of those searches ended with another path or site, and had values up to fourfold, or 1.5 eV, apart. RPBE has no dispersion term, so can put a state that dispersion binds, as it does a large adsorbed molecule, far too high. The methods' agreement is therefore also counted without it."], "members": [{"member": "at two bonded surface atoms (bare In and bare P)", "r²SCAN+rVV10": -0.64, "HSE06-D3(BJ)": -0.8, "rev-vdW-DF2": -0.53, "RPBE": -0.1}, {"member": "at two top atoms that face each other across a trough (bare In and bare P)", "r²SCAN+rVV10": -0.64, "HSE06-D3(BJ)": -0.8, "rev-vdW-DF2": -0.53, "RPBE": -0.09}], "agreement": {"margin": 0.03, "all methods but RPBE": {"on_each_member's_sign": {"agree": 2, "disagree": 0}, "on_each_pair's_order": {"agree": 0, "disagree": 0, "too_close_to_tell": 1}}, "all methods": {"on_each_member's_sign": {"agree": 2, "disagree": 0}, "on_each_pair's_order": {"agree": 0, "disagree": 0, "too_close_to_tell": 1}}, "HSE06-D3(BJ) against r²SCAN+rVV10": {"on_each_member's_sign": {"agree": 2, "disagree": 0}, "on_each_pair's_order": {"agree": 0, "disagree": 0, "too_close_to_tell": 1}, "mean_difference": -0.16, "mean_absolute_difference_as_percent_of_the_mean_size": 25.0, "mean_absolute_difference_in_changes_between_members_as_percent_of_their_mean_size": null}, "rev-vdW-DF2 against r²SCAN+rVV10": {"on_each_member's_sign": {"agree": 2, "disagree": 0}, "on_each_pair's_order": {"agree": 0, "disagree": 0, "too_close_to_tell": 1}, "mean_difference": 0.11, "mean_absolute_difference_as_percent_of_the_mean_size": 17.2, "mean_absolute_difference_in_changes_between_members_as_percent_of_their_mean_size": null}, "RPBE against r²SCAN+rVV10": {"on_each_member's_sign": {"agree": 2, "disagree": 0}, "on_each_pair's_order": {"agree": 0, "disagree": 0, "too_close_to_tell": 1}, "mean_difference": 0.545, "mean_absolute_difference_as_percent_of_the_mean_size": 85.2, "mean_absolute_difference_in_changes_between_members_as_percent_of_their_mean_size": null}}}, {"quantity": "the reaction energy, in eV", "methods_and_checks": ["Plane-wave PAW DFT on slabs in VASP 6.6.1, with no zero-point terms. A learned potential proposed the structures, r²SCAN+rVV10 converged them, and any other method is a single point on those. This sort of step missed our check against measurements. Against 3 measured activation energies of hydrides' and HCl's sticking on Si(001) and Ge(001), with zero-point terms added and the lowest of our mechanisms for each, r²SCAN+rVV10 was off by 0.33 eV on average (98% of their mean size), and too low in each. On the same structures the error was 0.26 eV (77%) in HSE06-D3(BJ), 0.21 eV (62%) in rev-vdW-DF2, 0.19 eV (57%) in RPBE. An apparent activation energy of sticking is only a rough measure of the saddle's energy from the gas. These checks, and any counts of repeated searches, are from calculations in our DFT code, another code. On our DFT code's structures for 81 cases, VASP's barriers and energies differed from that code's by a mean 0.016 eV in r²SCAN+rVV10 (1.4% of their mean size), by 0.009 eV or less in HSE06-D3(BJ) and RPBE (under 1%), and by 0.031 eV in rev-vdW-DF2 (3%). In the 38 quickest of 64 cases that were repeated whole, r²SCAN+rVV10's values differed by a median 0.013 eV (1%). But three of those searches ended with another path or site, and had values up to fourfold, or 1.5 eV, apart. RPBE has no dispersion term, so can put a state that dispersion binds, as it does a large adsorbed molecule, far too high. The methods' agreement is therefore also counted without it."], "members": [{"member": "at two bonded surface atoms (bare In and bare P)", "r²SCAN+rVV10": -1.02, "HSE06-D3(BJ)": -1.19, "rev-vdW-DF2": -0.91, "RPBE": -0.46}, {"member": "at two top atoms that face each other across a trough (bare In and bare P)", "r²SCAN+rVV10": -0.75, "HSE06-D3(BJ)": -0.9, "rev-vdW-DF2": -0.66, "RPBE": -0.2}], "agreement": {"margin": 0.03, "all methods but RPBE": {"on_each_member's_sign": {"agree": 2, "disagree": 0}, "on_each_pair's_order": {"agree": 1, "disagree": 0}}, "all methods": {"on_each_member's_sign": {"agree": 2, "disagree": 0}, "on_each_pair's_order": {"agree": 1, "disagree": 0}}, "HSE06-D3(BJ) against r²SCAN+rVV10": {"on_each_member's_sign": {"agree": 2, "disagree": 0}, "on_each_pair's_order": {"agree": 1, "disagree": 0}, "mean_difference": -0.16, "mean_absolute_difference_as_percent_of_the_mean_size": 18.1, "mean_absolute_difference_in_changes_between_members_as_percent_of_their_mean_size": 7.4}, "rev-vdW-DF2 against r²SCAN+rVV10": {"on_each_member's_sign": {"agree": 2, "disagree": 0}, "on_each_pair's_order": {"agree": 1, "disagree": 0}, "mean_difference": 0.1, "mean_absolute_difference_as_percent_of_the_mean_size": 11.3, "mean_absolute_difference_in_changes_between_members_as_percent_of_their_mean_size": 7.4}, "RPBE against r²SCAN+rVV10": {"on_each_member's_sign": {"agree": 2, "disagree": 0}, "on_each_pair's_order": {"agree": 1, "disagree": 0}, "mean_difference": 0.555, "mean_absolute_difference_as_percent_of_the_mean_size": 62.7, "mean_absolute_difference_in_changes_between_members_as_percent_of_their_mean_size": 3.7}}}]}